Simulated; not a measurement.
{"property": "migration barrier of a dopant or an impurity", "host": "TaN", "host_structure": "WC-type", "guest": "F", "defect": "F on a site of N, paired with a vacancy of N", "definition": "The highest point of the lowest path that was found on which the guest can travel without end in at least one direction, counted from the defect's lowest form (a form is a relaxed local minimum). As for diffusion in equilibrium, the path needn't pass through that form, though a guest that starts there has to get out of it first. Only paths on which the vacancy stays within 4.2 Å of the guest's site count, so the path has any way that the vacancy needs round the guest as well as their exchange. At most one host atom may be on a site of another element, and it has to stay near the guest. It leaves out the energy to form the vacancy.", "method": "Plane-wave PAW DFT in our DFT code, on the host's r²SCAN lattice, with the supercell fixed and all atoms free. Forms were relaxed from many starts and joined by climbing-image elastic bands, in r²SCAN at 420 eV, in 96 sites with 2×2×2 k-points. In all it took 24 relaxations and 37 bands in r²SCAN. r²SCAN's barrier is from single points on the deciding structures, at 520 eV with 5×5×4 k-points. It has no spin polarisation. There is no zero-point, thermal, spin–orbit or added dispersion term.", "known_errors": "r²SCAN missed 10 measured activation energies of solutes in Cu and Al by 0.23 eV on average (at worst 0.56 too low). No other host was checked. The search can miss a lower form or path. A second one, with other random starts and twice the effort, moved 3 of 97 barriers by over 0.1 eV. VASP, on the same structures, came within 0.02 eV of 18 r²SCAN barriers of closed-shell defects in hosts with a gap, on average, and 0.11 at worst.", "migration_barrier_eV": {"r2SCAN": 3.6}, "r2SCAN_barrier_is_for_travel": "within the (0 0 1) plane", "highest_hop_in_which_the_guest_moves": {"top_over_the_lowest_form_eV": {"r2SCAN": 1.43}, "top_over_its_own_lower_end_in_r2SCAN_as_relaxed_eV": 1.36}, "directions": {"about": "These are r²SCAN's as relaxed, and those by extent count from form A. Directions and planes are in the conventional cell, and stand for their equivalents, which together may span more dimensions than one path does. All but the lowest had a lighter search, and so are upper bounds.", "r2SCAN_barriers_by_extent_of_travel_eV": {"within the (0 0 1) plane": 3.62, "in all three dimensions": 5.92}}, "path": {"about": "Structures and energies here are r²SCAN's as relaxed, before the final single points, and energies count from form A. A letter stands for all of a form's copies by symmetry, and a hop may be taken either way. Up to five of the lowest forms are listed, with those on the path. Other atoms than those named may lie well off their sites.", "forms": {"A": {"r2SCAN_energy_eV": 0.0, "is": "F on a site of N, with a site of N empty 4.1 Å from its own. Nearest to the guest are 6 Ta at 2.21 to 2.53 Å."}, "B": {"r2SCAN_energy_eV": 0.06, "is": "F on a site of N, with a site of N empty 2.9 Å from its own. Nearest to the guest are 6 Ta at 2.28 to 2.33 Å."}, "C": {"r2SCAN_energy_eV": 0.06, "is": "F on a site of N, with a site of N empty 2.9 Å from its own. Nearest to the guest are 6 Ta at 2.21 to 2.41 Å."}, "D": {"r2SCAN_energy_eV": 1.49, "is": "F between the sites, which leaves two sites empty, 4.1 Å apart. Nearest to the guest are 3 Ta at 1.99 to 2.09 Å and 3 N at 2.22 to 2.41 Å."}, "E": {"r2SCAN_energy_eV": 2.15, "is": "F 0.4 Å from a site of N, with a site of N empty 2.9 Å from its own. Nearest to the guest are 2 Ta at 2.04 Å, 1 N at 2.20 Å and 4 Ta at 2.45 to 2.46 Å."}}, "hops": [{"hop": 1, "between": ["C", "E"], "largest_moves": "N by 1.7 Å", "r2SCAN_energies_along_it_eV": [0.06, 0.61, 2.01, 2.56, 2.34, 2.15]}, {"hop": 2, "between": ["C", "C"], "largest_moves": "N by 2.9 Å", "r2SCAN_energies_along_it_eV": [0.06, 0.99, 3.15, 3.62, 3.33, 2.19, 0.66, 0.06], "is_the_highest": true}, {"hop": 3, "between": ["C", "C"], "largest_moves": "F by 3.1 Å", "r2SCAN_energies_along_it_eV": [0.06, 0.41, 0.75, 1.06, 1.42, 1.06, 0.75, 0.42, 0.07]}], "a_sequence_of_hops_that_repeats": [1, 1, 2, 3], "at_the_highest_saddle": "Nearest to the guest are 6 Ta at 2.27 to 2.42 Å and 2 N at 2.84 Å.", "r2SCAN_top_of_the_lowest_path_found_that_passes_through_A_as_relaxed_eV": 5.92}, "r2SCAN_as_relaxed_by_sites_in_the_supercell_eV": {"96": 3.62}, "structures": {"about": "The cells are the host's r²SCAN ones. The atoms are those within 4.5 Å of the guest, in Å from it, as r²SCAN relaxed them. The saddle needn't lie beside the lowest form.", "space_group": "P-6m2 (187)", "conventional_cell_ang": [[2.936, 0.0, 0.0], [-1.468, 2.543, 0.0], [0.0, 0.0, 2.885]], "supercell_ang": [[0.0, -10.171, 0.0], [-8.808, 5.085, 0.0], [0.0, 0.0, -11.538]], "lowest_form": ["F 0.00 0.00 0.00", "Ta 0.09 -1.66 1.46", "Ta 0.10 -1.65 -1.53", "Ta -1.42 0.97 1.45", "Ta -1.40 0.97 -1.53", "Ta 1.62 0.98 1.42", "Ta 1.69 0.96 -1.61", "N -1.36 -2.44 -0.04", "N -2.82 0.11 -0.04", "N 0.09 0.10 2.84", "N 1.53 -2.45 -0.02", "N 0.11 0.10 -2.94", "N -1.37 2.62 -0.04", "N 3.02 0.11 -0.03", "N 1.58 2.62 -0.05", "Ta -2.84 -1.59 1.41", "Ta -2.83 -1.58 -1.48", "Ta 3.02 -1.59 1.41", "Ta 3.01 -1.63 -1.46", "Ta 0.10 3.47 1.40", "Ta 0.10 3.47 -1.49", "N -1.38 -2.46 2.85", "N -2.85 0.11 2.85", "N -1.38 -2.45 -2.93", "N 1.55 -2.45 2.85", "N -2.85 0.11 -2.93", "N 1.55 -2.46 -2.92", "N -1.39 2.64 2.85", "N 3.03 0.11 2.85", "N -1.39 2.65 -2.93", "N 1.57 2.65 2.84", "N 1.56 2.69 -2.96"], "highest_saddle": ["F 0.00 0.00 0.00", "Ta 0.08 -1.71 1.49", "Ta -1.44 0.93 1.49", "Ta 0.08 -1.71 -1.49", "Ta -1.44 0.93 -1.49", "Ta 1.60 0.93 1.56", "Ta 1.60 0.93 -1.56", "N -1.37 -2.49 0.00", "N -2.84 0.06 0.00", "N 0.04 0.03 2.91", "N 0.04 0.03 -2.91", "N 1.51 -2.53 0.00", "N -1.44 2.57 0.00", "N 2.67 1.54 0.00", "Ta -2.83 -1.63 1.45", "Ta -2.83 -1.63 -1.45", "Ta 2.97 -1.68 -1.44", "Ta 2.97 -1.68 1.44", "Ta 0.03 3.42 1.44", "Ta 0.03 3.42 -1.44", "N -1.41 -2.52 2.89", "N -2.88 0.04 2.89", "N -1.41 -2.52 -2.89", "N -2.88 0.04 -2.89", "N 1.51 -2.53 2.89", "N -1.44 2.57 2.89", "N 1.51 -2.53 -2.89", "N -1.44 2.57 -2.89", "N 1.53 2.58 2.92", "N 3.00 0.04 2.92", "N 3.00 0.04 -2.92", "N 1.53 2.58 -2.92"]}, "warnings_in_any_run_including_those_set_aside": {"cutoff_below_recommended": "The cutoff of 420 eV is below the recommended 500 eV.", "changed_orbitals": "An atom's p, d or f electrons moved to other orbitals or atoms between two SCF runs.", "neb_end_point": "The last end point is at least 1.458 eV higher than another geometry on the same side of the energy maximum, so the barrier from this end point is underestimated."}, "run_times": ["a stretch of the search, which is many r²SCAN relaxations and elastic bands, in our DFT code, 3 runs (95 atoms): 3,510 to 6,347 s each on 16 vCPUs (AMD EPYC).", "r²SCAN single point, at the higher cutoff and on the finer mesh, in our DFT code, 4 runs (95 atoms): 287 to 345 s each on 16 vCPUs (AMD EPYC)."]}